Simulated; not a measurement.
{"formula": "CH2N4O", "space_group": "P4_12_12", "property": "electric field gradients and quadrupole couplings", "method": {"name": "r²SCAN+rVV10", "program": "dft", "known_error": "In our tests on 74 crystals, 83 quadrupole couplings of various elements lay typically 10% from the measured ones, and within 25% four times in five, though small ones can be far off."}, "notes": ["The gradients are for atoms at rest. Vzz is the tensor's principal value of largest size. A coupling is the size of eQVzz/h, for the isotope's tabulated quadrupole moment Q (Stone, IAEA, INDC(NDS)-0833, 2021). A site's number counts its element's sites in the structure's order.", "Our tests had no ²H, and no ¹⁴N in a molecule. Where water or a CH₃, NH₃ or NH₄ group turns, a measured coupling is an average, and can be far smaller.", "The remaining notes are on the crystal's structure and ground state.", "In a crystal of molecules, the gap in r²SCAN+rVV10 was typically 35 to 45% narrower than by G₀W₀ in our tests."], "caution": "Some of these results are doubtful; see the notes after them.", "structure": {"cell": {"a": 5.369, "c": 10.965}, "sites": [["C", "4a", 0.0156, 0.0156, 0], ["H", "8b", 0.1348, 0.7344, 0.1271], ["O", "4a", 0.1799, 0.1799, 0], ["N", "8b", 0.0119, 0.7959, 0.0608], ["N", "8b", 0.1707, 0.7001, 0.7871]], "relaxed_in": "r²SCAN+rVV10", "starting_structure": "a measured one from the Crystallography Open Database"}, "values": {"sites": {"C": {"Vzz_1e21_V_per_m2": 1.62, "asymmetry": 0.49}, "H": {"Vzz_1e21_V_per_m2": 2.51, "asymmetry": 0.19, "isotope": "2H", "quadrupole_coupling_size_MHz": 0.173, "highest_NQR_line_MHz": 0.138}, "O": {"Vzz_1e21_V_per_m2": 12.9, "asymmetry": 0.68, "isotope": "17O", "quadrupole_coupling_size_MHz": 7.98, "highest_NQR_line_MHz": 2.23}, "N1": {"Vzz_1e21_V_per_m2": -6.45, "asymmetry": 0.88, "Vzz_axis": "at 87° to the line to its nearest atom, an H", "isotope": "14N", "quadrupole_coupling_size_MHz": 3.19, "highest_NQR_line_MHz": 3.09}, "N2": {"Vzz_1e21_V_per_m2": -9.18, "asymmetry": 0.6, "Vzz_axis": "at 48° to its shortest bond (to N)", "isotope": "14N", "quadrupole_coupling_size_MHz": 4.54, "highest_NQR_line_MHz": 4.08}}}, "ground_state": {"method": "r²SCAN+rVV10", "program": "dft", "energy_above_hull_meV_per_atom": 272, "magnetic_order": "none"}, "notes_on_the_results": {"notes": ["By Löwdin's projections, N1's p orbital along the axis of Vzz holds 1.51 electrons, and the two across it 1.20 each on average; N2's p orbital along the axis of Vzz holds 1.48 electrons, and the two across it 1.05 each on average. These counts move charge from anions to cations, so they compare only between sites with like neighbours, and to about 0.03 electron. In our tests such counts followed large changes of a gradient, but not always those of about 10%.", "Where the asymmetry is near 1, Vzz's sign and axis say little.", "The remaining notes are on the crystal's structure and ground state.", "Its volume ends 6% smaller than in the measured structure from which it began. The calculation leaves out thermal and zero-point expansion."]}, "run_times": {"this_property": ["r²SCAN+rVV10 single point with electric field gradients (32 atoms, 128 k-points): 10 s on 16 vCPUs (AMD EPYC).", "r²SCAN+rVV10 single point (32 atoms, 128 k-points): 8 s on 16 vCPUs (AMD EPYC).", "Together these used 4.8 vCPU-minutes."]}}